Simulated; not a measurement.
{"formula": "InAlS2", "space_group": "C2/m", "property": "orbital make-up of the electronic states", "method": {"name": "r²SCAN+rVV10, with Löwdin's projections of the states", "program": "our DFT code", "known_error": "In our tests on 61 crystals, our DFT code and VASP agreed within 0.05 eV on a centre and 1 point on a share nine times in ten, but another choice of orbitals often changes a share by 10 to 60% of itself, and typically moves a centre by 0.1 eV, or by 0.3 for an early metal's d and 0.7 for a metal's p."}, "notes": ["Our DFT code projects the states on free atoms' orbitals, made orthogonal by Löwdin's method, and our own script averages over energy, so counts and shares are approximate.", "A shell's centre is the mean energy of the middle 80% of its filled states, over all its element's atoms, and its marks are the means around their 10% and 90% points. Its count includes its share of the bonds, so a formally empty shell has one too.", "Energies are from the valence-band top, and states are counted down to −17 eV. A shell may have gaps between its marks, so its centre is a mean and needn't be a level. Weight in a distant band can pull a mark far out, and the centre too.", "The shares of the highest filled and the lowest empty state are means over any states that are degenerate with them. Those within 0.3 eV can differ, since a flatter band nearby can outweigh that state.", "The rest of the states lies in shells that aren't named, such as most elements' outer s, or in no orbital, as between the atoms.", "These states are calculated without spin–orbit coupling, which would split In 5p.", "The remaining notes are on the crystal's structure and ground state.", "The gap in r²SCAN+rVV10 is typically 20 to 30% too narrow, by our tests."], "structure": {"cell": {"a": 11.01, "b": 5.777, "c": 6.821, "beta": 113.09}, "sites": [["In", "4i", 0.1663, 0, 0.6251], ["Al", "4g", 0, 0.2507, 0], ["S", "4i", 0.1674, 0, 0.0483], ["S", "4i", 0.4498, 0, 0.7256]], "relaxed_in": "r²SCAN+rVV10", "starting_structure": "a calculated one from the Alexandria database"}, "values": {"filled_shells": {"In 5s": {"electrons_per_atom": 1.8, "centre_eV": -3.19, "lower_mark_eV": -5.7, "upper_mark_eV": -0.4}, "In 5p": {"electrons_per_atom": 1.0, "centre_eV": null, "lower_mark_eV": null, "upper_mark_eV": -1.3}, "Al 3p": {"electrons_per_atom": 1.6, "centre_eV": null, "lower_mark_eV": null, "upper_mark_eV": -2.6}, "S 3p": {"electrons_per_atom": 4.7, "centre_eV": -3.17, "lower_mark_eV": -5.6, "upper_mark_eV": -1.5}}, "shares_within_0.3_eV_of_the_valence_band_top_percent": {"In 5s": 45, "S 3p": 43, "In 5p": 7, "Al 3p": 2, "the rest": 4}, "shares_within_0.3_eV_of_the_conduction_band_bottom_percent": {"In 5p": 68, "Al 3p": 6, "S 3p": 5, "In 5s": 1, "the rest": 20}, "shares_of_the_highest_filled_state_percent": {"S 3p": 43, "In 5s": 41, "In 5p": 10, "Al 3p": 1, "the rest": 4}, "shares_of_the_lowest_empty_state_percent": {"In 5p": 71, "S 3p": 1, "the rest": 28}}, "ground_state": {"method": "r²SCAN+rVV10", "program": "our DFT code", "energy_above_hull_meV_per_atom": 115, "magnetic_order": "none"}, "notes_on_the_results": {"notes": ["Part of In 5p lies far down, among the s bands, which pull its lower mark down to −11.9 eV, and can pull its centre too, which comes out at −3.92 eV, so neither is given as a value.", "Part of Al 3p lies far down, among the s bands, which pull its lower mark down to −13.4 eV, and can pull its centre too, which comes out at −7.32 eV, so neither is given as a value.", "The remaining notes are on the crystal's structure and ground state.", "The crystal's relaxation began in space group C2 with 8 atoms in the primitive cell, and ended within 0.03 Å of the higher symmetry of space group C2/m.", "The crystal lies 115 meV per atom above another structure of this formula, one from OQMD in space group I4/mcm."]}, "run_times": {"this_property": ["Our DFT code, r²SCAN+rVV10 single point with density of states (8 atoms, 100 k-points, 1,089-point k-mesh for the density of states): 16 s on 16 vCPUs (AMD EPYC)."]}}